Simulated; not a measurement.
{"formula": "Er2Mo2C3", "space_group": "C2/m", "property": "optical response and colour of a metal", "method": {"name": "r²SCAN", "program": "our DFT code", "known_error": "In our tests on 21 metals, its reflectance near 633 nm missed the measured one by 4 percentage points in the median, but by 19 to 28 in copper, TiN and AuAl₂, and in an earlier test by 38 in VN."}, "notes": ["The spectrum is that of independent particles, without local fields or spin–orbit coupling. The free electrons' damping isn't calculated, but taken as 0.1 eV. The transitions between bands are smeared by 0.1 eV, and their lifetimes, which would smooth peaks and dips, are left out.", "A reflectance is a flat surface's at normal incidence, and the colour is that of its mirror reflection in daylight. They and ε are means over polarisations. The film is free-standing and has that mean ε, and the sunlight is AM1.5G. The sphere is far smaller than the wavelength, and a value for a range is a mean over photon energy. The dip is the lowest clear local minimum from 390 to 750 nm, and its place is only rough.", "The 4f electrons of Er are held in the core, so every transition from or to them is missing.", "The lowest plasmon is taken as the first energy at which ε₁ rises through zero with an ε₂ under 2, or under 5 if that zero is sharp. The strongest peak of energy loss can lie far higher. Over 8 eV ε₁ often grazes zero, so the plasmon can be many eV wide, and another zero could have counted. Its energy hasn't been tested against measurement.", "The remaining notes are on the crystal's structure and ground state.", "Er is calculated as trivalent, with its 4f electrons held in the core, so their moment and levels are left out. Its PAW file is pslibrary's, regenerated with an added f projector that was set by agreement with VASP."], "caution": "The crystal's structure or ground state is in some doubt; see the notes after the results.", "values": {"unscreened_plasma_energy_of_free_electrons_eV": 3.06, "least_unscreened_plasma_energy_over_polarisations_eV": 2.41, "polarisation_of_plasmon_and_onset": "in the direction in which the crystal conducts best", "lowest_plasmon_eV": 18.19, "interband_onset_eV": null, "reflectance_percent": {"450 nm": 37, "550 nm": 45, "633 nm": 50, "650 nm": 50}, "permittivity_at_633_nm": {"ε1": -0.74, "ε2": 15}, "dip_in_reflectance": {"wavelength_nm": 400, "reflectance_percent": 34}, "interband_ε2": {"0.5 eV": 50, "0.75 eV": 37, "1 eV": 35, "1.25 eV": 29, "1.5 eV": 22, "2 eV": 14, "3 eV": 8.8, "5 eV": 9.9}, "plasmonic_quality_−ε1/ε2_at_633_nm": 0.05, "colour_CIELAB": {"L*": 73, "a*": -1, "b*": 8, "C*": 8}, "sunlight_absorbed_by_an_opaque_piece_percent": 48, "daylight_through_a_10_nm_film_percent": 33, "width_of_hyperbolic_range_eV": 0.0, "absorption_of_a_small_sphere_in_water_um2_per_um3": {"400 to 700 nm": 19, "700 to 1350 nm": 5.9}, "mean_interband_ε2_from_800_to_2500_nm": 34}, "structure": {"cell": {"a": 11.602, "b": 3.315, "c": 5.666, "beta": 111.92}, "sites": [["Er", "4i", 0.3894, 0, 0.1738], ["Mo", "4i", 0.1566, 0, 0.3265], ["C", "2a", 0, 0, 0], ["C", "4i", 0.2481, 0, 0.735]], "relaxed_in": "r²SCAN", "starting_structure": "a measured one from the Crystallography Open Database"}, "ground_state": {"method": "r²SCAN", "program": "our DFT code", "energy_above_hull_meV_per_atom": 0, "magnetic_order_without_4f_moments": "none"}, "notes_on_the_results": {"notes": ["The free electrons' plasma energy is 3.06 eV (3.6 at 52° from a, 3.1 along b and 2.4 at 30° from c). The plasmon is given for light polarised in the direction in which the crystal conducts best. That polarisation's ε₁ first rises through zero at 2.88 eV, but with an ε₂ of 11 that is too damped to count as a plasmon. The lowest zero that is sharp, or has little loss, is the plasmon at 18.19 eV.", "Up to 8 eV, the mean ε₂ of the transitions between bands has a local peak of 11 at 4.5 eV. For light polarised in the direction in which the crystal conducts best, the ε₂ of the transitions between bands is already over 1 at 0.3 eV, the lowest energy that is looked at, so no onset is given. A clear window, in which it stays under 1 just above the plasmon, is looked for only where the plasmon lies under 5 eV.", "At 633 nm, by axis, ε is −3.8 + 16i at 40° from c, −0.14 + 14i at 18° from a and 1.7 + 15i along b. Depending on the polarisation, the reflectance runs from 47 to 55%, a contrast of 8 points.", "The absorption of a small sphere of it in water has no strong, clear peak between 0.5 and 5 eV, but rises to 42 μm² per μm³ by 5 eV. The sphere's plasmon needs ε₁ near −3.5 and a small ε₂.", "From 4.66 eV to 7.36 eV, ε₁ is negative for one polarisation and positive for another, and that is the widest of several such stretches. But to count as hyperbolic it has to be larger in size than ε₂ in both, and no such range is 0.05 eV wide. Within that stretch it comes nearest at 5.84 eV, where ε is −2.8 + 8.4i along b and 3.1 + 9.4i at 15° from c.", "The remaining notes are on the crystal's structure and ground state.", "Learned potentials relaxed some other structures of this formula and put them higher, and DFT didn't calculate them, so one may still be lower."]}, "run_times": {"this_property": ["Our DFT code, r²SCAN single point with independent-particle optics (7 atoms, 648 k-points, 52 empty bands): 42 min on 4 vCPUs (AMD EPYC)."]}}